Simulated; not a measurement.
{"formula": "YAgSnS3", "space_group": "Pnma", "property": "orbital make-up of the electronic states", "method": {"name": "r²SCAN, with Löwdin's projections of the states", "program": "our DFT code", "known_error": "In our tests on 61 crystals, our DFT code and VASP agreed within 0.05 eV on a centre and 1 point on a share nine times in ten, but another choice of orbitals often changes a share by 10 to 60% of itself, and typically moves a centre by 0.1 eV, or by 0.3 for an early metal's d and 0.7 for a metal's p."}, "notes": ["Our DFT code projects the states on free atoms' orbitals, made orthogonal by Löwdin's method, and our own script averages over energy, so counts and shares are approximate.", "A shell's centre is the mean energy of the middle 80% of its filled states, over all its element's atoms, and its marks are the means around their 10% and 90% points. Its count includes its share of the bonds, so a formally empty shell has one too.", "Energies are from the valence-band top, and states are counted down to −12 eV, or −17 for Y 4d, Sn 5s, Sn 5p and S 3p. A shell may have gaps between its marks, so its centre is a mean and needn't be a level. Weight in a distant band can pull a mark far out, and the centre too.", "The shares of the highest filled and the lowest empty state are means over any states that are degenerate with them. Those within 0.3 eV can differ, since a flatter band nearby can outweigh that state.", "The rest of the states lies in shells that aren't named, such as most elements' outer s, or in no orbital, as between the atoms. Most metals' empty p shells aren't projected on, so their neighbours' counts and shares take in part of that weight.", "The d shell of Y is wide enough to take in part of the neighbours' states, so its weight in the filled states can be too high.", "These states are calculated without spin–orbit coupling, which would split Sn 5p.", "The remaining notes are on the crystal's structure and ground state.", "r²SCAN puts Cu's and Ag's filled d levels too high, so such a compound's gap is typically 0.6 to 1.1 eV too narrow, and can close."], "values": {"filled_shells": {"Ag 4d": {"electrons_per_atom": 9.8, "centre_eV": -3.88, "lower_mark_eV": -4.9, "upper_mark_eV": -2.0}, "Y 4d": {"electrons_per_atom": 1.8, "centre_eV": null, "lower_mark_eV": null, "upper_mark_eV": -1.3}, "Sn 5s": {"electrons_per_atom": 1.9, "centre_eV": -5.28, "lower_mark_eV": -8.7, "upper_mark_eV": -0.6}, "Sn 5p": {"electrons_per_atom": 1.6, "centre_eV": null, "lower_mark_eV": null, "upper_mark_eV": -1.2}, "S 3p": {"electrons_per_atom": 4.8, "centre_eV": -2.64, "lower_mark_eV": -5.1, "upper_mark_eV": -1.0}}, "shares_within_0.3_eV_of_the_valence_band_top_percent": {"S 3p": 65, "Sn 5s": 17, "Ag 4d": 6, "Sn 5p": 5, "Y 4d": 4, "the rest": 4}, "shares_within_0.3_eV_of_the_conduction_band_bottom_percent": {"Sn 5p": 43, "Y 4d": 12, "S 3p": 12, "Ag 4d": 1, "Sn 5s": 1, "the rest": 31}, "shares_of_the_highest_filled_state_percent": {"S 3p": 70, "Sn 5s": 18, "Ag 4d": 5, "Sn 5p": 4, "Y 4d": 1, "the rest": 3}, "shares_of_the_lowest_empty_state_percent": {"Sn 5p": 42, "S 3p": 13, "Y 4d": 9, "Sn 5s": 2, "Ag 4d": 1, "the rest": 32}}, "structure": {"cell": {"a": 12.974, "b": 4.033, "c": 11.08}, "sites": [["Ag", "4c", 0.0289, 0.25, 0.0852], ["Y", "4c", 0.4917, 0.25, 0.8426], ["Sn", "4c", 0.2595, 0.25, 0.462], ["S", "4c", 0.1061, 0.25, 0.8686], ["S", "4c", 0.1387, 0.25, 0.2737], ["S", "4c", 0.3883, 0.25, 0.0577]], "relaxed_in": "r²SCAN", "starting_structure": "a calculated one from the Open Quantum Materials Database"}, "ground_state": {"method": "r²SCAN", "program": "our DFT code", "energy_above_hull_meV_per_atom": 60, "magnetic_order": "none"}, "notes_on_the_results": {"notes": ["Part of Y 4d lies far down, among the s bands, which pull its lower mark down to −12.1 eV, and can pull its centre too, which comes out at −3.82 eV, so neither is given as a value.", "Part of Sn 5p lies far down, among the s bands, which pull its lower mark down to −12.6 eV, and can pull its centre too, which comes out at −4.38 eV, so neither is given as a value."]}, "run_times": {"this_property": ["Our DFT code, r²SCAN single point with density of states (24 atoms, 54 k-points, 350-point k-mesh for the density of states): 46 s on 16 vCPUs (AMD EPYC)."]}}